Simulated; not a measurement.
{"formula": "Sc4AuSnN", "space_group": "Cmcm", "property": "Bader charges", "method": {"name": "r²SCAN, with Bader's analysis of the density", "program": "our DFT code", "known_error": "In our tests on over 100 crystals, our DFT code's and VASP's mean charges of an element differed by 0.01 e in the median, and by about 0.3 e at most, in perchlorates, where our DFT code's match a calculation with all the electrons."}, "notes": ["A Bader charge is not an oxidation state: in a salt it's usually smaller, and in an alloy it also counts how the atoms share the space.", "Our own script averages the atoms' charges, and gives any maximum of the density on a bond between two like atoms of a non-metal or metalloid to those atoms.", "Electrons between the atoms, as in an electride, count as an atom's unless the density has a maximum there.", "The values leave out spin–orbit coupling."], "values": {"mean_charges_e": {"Sc": 1.59, "Au": -2.34, "Sn": -2.04, "N": -1.97}, "mean_basin_volumes_Å3": {"Sc": 11.6, "Au": 37.2, "Sn": 38.8, "N": 14.1}}, "structure": {"cell": {"a": 6.193, "b": 14.28, "c": 6.177}, "sites": [["Sc", "4c", 0, 0.0774, 0.25], ["Sc", "4c", 0, 0.4068, 0.25], ["Sc", "8d", 0.25, 0.25, 0], ["Au", "4c", 0, 0.8836, 0.25], ["Sn", "4c", 0, 0.6085, 0.25], ["N", "4c", 0, 0.25, 0.25]], "relaxed_in": "r²SCAN", "starting_structure": "a calculated one from the Alexandria database"}, "ground_state": {"method": "r²SCAN", "program": "our DFT code", "energy_above_hull_meV_per_atom": 85, "magnetic_order": "none"}, "run_times": {"this_property": ["Our DFT code, r²SCAN single point with Bader charges (14 atoms, 320 k-points): 21 s on 16 vCPUs (Intel Xeon)."]}}